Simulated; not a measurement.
{"formula": "VRh4Zn3", "space_group": "Pmmm", "property": "orbital make-up of the electronic states", "method": {"name": "r²SCAN, with Löwdin's projections of the states", "program": "our DFT code", "known_error": "In our tests on 61 crystals, our DFT code and VASP agreed within 0.05 eV on a centre and 1 point on a share nine times in ten, but another choice of orbitals often changes a share by 10 to 60% of itself, and typically moves a centre by 0.1 eV, or by 0.3 for an early metal's d and 0.7 for a metal's p."}, "notes": ["Our DFT code projects the states on free atoms' orbitals, made orthogonal by Löwdin's method, and our own script averages over energy, so counts and shares are approximate.", "A shell's centre is the mean energy of the middle 80% of its filled states, over all its element's atoms, and its marks are the means around their 10% and 90% points. Its count includes its share of the bonds, so a formally empty shell has one too.", "In our tests against measurement (in arXiv:1505.05245 and arXiv:2007.11150), r²SCAN put the d states of Zn and Cd 1.6 to 3.2 eV too high.", "Energies are from the Fermi level, and states are counted down to −12 eV, or −17 for V 3d and Zn 3d. A shell may have gaps between its marks, so its centre is a mean and needn't be a level. Weight in a distant band can pull a mark far out, and the centre too.", "Densities of states are of both spins, and are converged to about 5%, except beside narrow peaks and in dips. Those at the Fermi level are averaged over about 0.1 eV, so beside a steep edge they take in its tail.", "The rest of the states lies in shells that aren't named, such as most elements' outer s, or in no orbital, as between the atoms. Most metals' empty p shells aren't projected on, so their neighbours' counts and shares take in part of that weight."], "caution": "The crystal's structure or ground state is in some doubt; see the notes after the results.", "values": {"filled_shells": {"V 3d": {"electrons_per_atom": 3.7, "centre_eV": -2.94, "lower_mark_eV": -5.0, "upper_mark_eV": -0.6}, "Rh 4d": {"electrons_per_atom": 8.6, "centre_eV": -2.62, "lower_mark_eV": -5.1, "upper_mark_eV": -0.9}, "Zn 3d": {"electrons_per_atom": 10.0, "centre_eV": -7.0, "lower_mark_eV": -7.3, "upper_mark_eV": -6.0}}, "states_at_the_fermi_level_per_eV_per_atom": 0.47, "mean_states_per_eV_per_atom_in_ranges_from_the_fermi_level": {"−1.5 to 0 eV": 0.89, "−0.3 to 0 eV": 0.53, "0 to 0.3 eV": 0.39, "0 to 1.5 eV": 0.75}, "shares_at_the_fermi_level_percent": {"Rh 4d": 55, "V 3d": 27, "Zn 3d": 1, "the rest": 16}, "states_at_the_fermi_level_per_eV_per_atom_of_its_element": {"V 3d": 1.03, "Rh 4d": 0.52, "Zn 3d": 0.015}}, "structure": {"cell": {"a": 3.07, "b": 4.206, "c": 8.289}, "sites": [["V", "1a", 0, 0, 0], ["Rh", "1f", 0.5, 0.5, 0], ["Rh", "1h", 0.5, 0.5, 0.5], ["Rh", "2s", 0.5, 0, 0.2369], ["Zn", "1c", 0, 0, 0.5], ["Zn", "2r", 0, 0.5, 0.2527]], "relaxed_in": "r²SCAN", "starting_structure": "a calculated one from the Alexandria database"}, "ground_state": {"method": "r²SCAN", "program": "our DFT code", "energy_above_hull_meV_per_atom": 24, "magnetic_order": "ferromagnetic", "kind_of_order_is_decided_in_this_method": false}, "notes_on_the_results": {"notes": ["Within 1.5 eV of the Fermi level the density of states, per eV and atom and averaged over about 0.1 eV, is highest (1.42) at the lower end of that range. Within 1.5 eV of the Fermi level it is lowest (0.37) at +0.20 eV.", "The remaining notes are on the crystal's structure and ground state.", "Another structure of this formula, one built by analogy with a form of ScRh₄Zn₃, in space group R-3m, lies 22 meV per atom below the crystal.", "The magnetic order is undecided, since the lowest states are too close to rank with confidence. DFT often gives a metal weak moments that the real one lacks, so this one's may not be real."]}, "run_times": {"this_property": ["Our DFT code, r²SCAN single point with density of states, 2 runs (8 atoms, 2,688-point k-mesh for the density of states, spin-polarised): 46 s (540 k-points) and 1.8 min (1,547 k-points) on 16 vCPUs (AMD EPYC)."]}}